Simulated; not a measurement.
{"property": "XPS core-level shifts at a defect", "host": "monoclinic HfO₂", "formula": "HfO2", "space_group": "P2_1/c", "defect": "Sc on a site of Hf next to Ta on a site of Hf", "symbol": "Sc_Hf–Ta_Hf(0)", "charge": 0, "series": ["Core-level shifts of Sc in monoclinic HfO₂", "Core-level shifts of Ta in monoclinic HfO₂", "Core-level shifts of the host's atoms around a guest on a site of Hf next to Ta on a site of Hf in monoclinic HfO₂"], "method": "Every value is calculated by DFT, and not measured, in the plane-wave PAW program VASP 6.6.1. The cell has 144 sites, on a lattice from r²SCAN in our DFT code, with one mean-value k-point, a cutoff of 410 eV and the PAW files Hf_sv_GW, O, Sc_sv and Ta_pv. The start is the lowest state of this charge in an earlier search of many sites, shapes and spins, in r²SCAN and HSE06. Its relaxation is in the meta-GGA r²SCAN, as a closed shell. That state's bonds, charges and core levels are used to choose at most three atoms, within 5.5 Å of the defect. On that structure, r²SCAN, the screened hybrid HSE06 and the GGA PBEsol give each one's binding energy as the difference of two total energies (ΔSCF), without and with a whole core hole. Its electron leaves the cell, the valence electrons relax, and the atoms and the other core electrons are held. The hole has no spin, and there is no spin–orbit coupling. Such an energy holds a constant of the PAW file, so only its shift is given, from a reference in the same supercell. Our own code aligns each cell with the perfect one by its far atoms' core levels, and takes out the potential of a charged defect's images, as Kumagai and Oba's point charges (Phys. Rev. B 89, 195205) in the crystal's calculated static permittivity. Bader charges are from critic2, with the smooth valence density summed in the whole density's basins, so they can differ from all-electron ones. The warm-ups start from neutral atoms' density, which in a charged cell draws a harmless warning from VASP's mixer (BRMIX).", "definitions": "A positive shift is to a higher binding energy. It's that between two peaks of one sample, with one Fermi level, in the limit of few defects. A defect that moves the Fermi level also moves all the peaks together, which isn't counted. A charged defect's own potential is counted, with no screening by free carriers or by a nearby defect of the other sign. The initial-state part is from the Kohn–Sham core level in the ground state, and the screening part is the rest, which is negative where the electrons screen the hole better than at the reference. The final state is the one that an SCF with a closed shell reached, and there are no satellites, widths or intensities. Few atoms lie beside a dilute defect, so a shift doesn't show that its peak could be seen. A small v is a vacancy.", "lab_check": "This method missed its lab check, whose mark was a mean miss of 25%. On 36 shifts of a host's atom with one or two known bonds changed, r²SCAN's mean miss was 0.63 eV, or 56% of the measured shifts' mean size (59% in HSE06 and 52% in PBEsol). Of the 34 that were measured at 0.3 eV or more, it gave 33 the right sign and 1 almost no shift, but it gave the smaller shift of Si–H in silicon the wrong sign. All are lines of O, C, Si, Ge or As, so no metal's line was checked, and none was measured at a lone defect in a bulk crystal. They are of the same bond at a surface, at an interface or in a film, where its strain, screening and charge differ. Our shift was too large in 13 of the 14 where our defect was charged (mostly O–H), and too small in 15 of the 22 where it was neutral. On 6 shifts between two forms of a guest, mostly in heavily doped or implanted samples, r²SCAN's mean miss was 2.55 eV (89%), with every sign right. Most of that miss is from two shifts in SiO₂ between forms of opposite charge, which it made about 2.5 times too large.", "known_error": "In our tests in r²SCAN, a cell about twice as large moved 35 shifts at 16 charged defects by a mean 0.02 eV (1.5% of their mean size) and at most 0.08, and 12 shifts at 6 neutral ones by a mean 0.04 eV (6%) and at most 0.15, at a deep defect in silicon. A cutoff of 600 eV with harder PAW files for the light elements moved 20 shifts by a mean 0.01 eV (0.7%). Like atoms' core levels in the perfect cells differ by up to 0.04 eV, and mostly by under 0.01, so a shift of under 0.1 eV means little. Searching 61 defects again, with three times the random moves, found a lower state at 7 of their 183 stable charges (4%).", "notes": ["In our test on one pair of gas molecules, the frozen core of this PAW file for Ta made the Ta 4f shift 16% larger than all-electron ΔSCF's in PySCF."], "lines": [{"line": "Sc 2p", "atom": "Sc1", "which": "the defect's own Sc", "neighbours_in_r²SCAN": "7 O at 2.05 to 2.30 Å", "Bader_charge_in_r²SCAN_e": 2.12, "against": "the line of Sc_Hf(-1) in the same crystal", "shift_eV": {"r²SCAN": 0.31, "HSE06": 0.33, "PBEsol": 0.3}, "agreement_between_methods": "The three methods agree on the sign. They span 0.03 eV, or 10% of their mean size.", "parts_in_r²SCAN_eV": {"initial_state": 0.33, "screening": -0.02}, "alignment_and_images_included_in_r²SCAN_eV": 0.14, "reference_sites_in_r²SCAN": [{"neighbours": "7 O at 2.06 to 2.32 Å", "Bader_charge_e": 2.11}]}, {"line": "Ta 4f", "atom": "Ta2", "which": "the defect's own Ta", "neighbours_in_r²SCAN": "7 O at 1.93 to 2.22 Å", "Bader_charge_in_r²SCAN_e": 2.93, "against": "the line of Ta_Hf(+1) in the same crystal", "shift_eV": {"r²SCAN": -0.28, "HSE06": -0.29, "PBEsol": -0.28}, "agreement_between_methods": "The three methods agree on the sign. They span 0.01 eV, or 4% of their mean size.", "parts_in_r²SCAN_eV": {"initial_state": -0.29, "screening": 0.01}, "alignment_and_images_included_in_r²SCAN_eV": -0.25, "reference_sites_in_r²SCAN": [{"neighbours": "7 O at 1.94 to 2.21 Å", "Bader_charge_e": 2.94}]}, {"line": "O 1s", "atom": "O3", "which": "the O whose bonds the defect changes most, or one of several such, which is on or near a site of its own, 1.9 Å from the nearest part of the defect", "neighbours_in_r²SCAN": "1 Ta at 1.93 Å, 1 Hf at 2.08 Å and 1 Sc at 2.23 Å", "Bader_charge_in_r²SCAN_e": -1.24, "against": "the line of O on the same kind of site in the perfect crystal", "shift_eV": {"r²SCAN": 0.16, "HSE06": 0.16, "PBEsol": 0.14}, "shift_from_the_mean_line_of_all_its_sites_eV": {"r²SCAN": -0.09, "HSE06": -0.1, "PBEsol": -0.09}, "agreement_between_methods": "The three methods agree on the sign. They span 0.02 eV, or 13% of their mean size.", "parts_in_r²SCAN_eV": {"initial_state": 0.34, "screening": -0.18}, "alignment_and_images_included_in_r²SCAN_eV": -0.11, "reference_sites_in_r²SCAN": [{"share": 0.5, "neighbours": "4 Hf at 2.14 to 2.25 Å", "Bader_charge_e": -1.35, "shift_from_the_mean_eV": 0.24}, {"is_this_atom's": true, "share": 0.5, "neighbours": "3 Hf at 2.04 to 2.14 Å", "Bader_charge_e": -1.29, "shift_from_the_mean_eV": -0.24}]}], "structure_in_r²SCAN": {"shape": "One Sc lies on a 7-fold site of Hf, with 7 O at 2.05 to 2.30 Å. One Ta lies on a 7-fold site of Hf, with 7 O at 1.93 to 2.22 Å. Those two atoms are 3.28 Å apart.", "largest_force_eV_per_Å": 0.03, "triplet_above_the_closed_shell_at_this_structure_and_k_point_eV": 4.35, "nearest_and_most_shifted_atoms": {"columns": "atom, x, y and z (Å from the defect's middle), Bader charge (e), and initial-state shift (eV; Hf 4f, O 1s, Sc 2p and Ta 4f) from its own site in the perfect crystal, or for one of the defect's own atoms from its reference", "rows": ["Sc1 -1.209 0.220 -1.083 +2.12 +0.33", "Ta2 1.209 -0.220 1.083 +2.93 -0.29", "O3 -0.374 0.870 0.878 -1.24 +0.34", "O4 0.090 -1.652 1.786 -1.25 +0.59", "O5 0.559 -0.837 -0.728 -1.26 +0.16", "O6 -0.046 1.752 -1.799 -1.29 -0.30", "O7 1.869 1.218 2.451 -1.33 +0.26", "O8 2.792 -1.286 0.170 -1.33 +0.23", "O9 -1.875 -1.254 -2.512 -1.35 -0.24", "O10 -2.759 1.359 -0.063 -1.36 -0.17", "O11 2.347 -1.220 2.700 -1.33 +0.22", "O12 2.298 1.313 -0.096 -1.34 +0.10", "O13 -2.310 -1.344 0.133 -1.34 -0.15", "O14 -2.390 1.301 -2.740 -1.35 -0.25", "Hf15 -0.790 2.376 -3.672 +2.65 -0.10", "Hf16 1.678 -2.363 -1.514 +2.65 +0.04"]}, "references": {"Sc_Hf(-1)": "One Sc lies on a 7-fold site of Hf, with 7 O at 2.06 to 2.32 Å.", "Ta_Hf(+1)": "One Ta lies on a 7-fold site of Hf, with 7 O at 1.94 to 2.21 Å."}, "primitive_cell_Å": ["5.1136 0.0000 -0.0068", "0.0000 5.1816 0.0000", "-0.8647 0.0000 5.2237"], "supercell_matrix": [[-1, 2, -1], [1, 2, 1], [2, -1, -1]], "nearest_image_Å": 12.4}, "run_times": ["r²SCAN relaxation in VASP, with core levels and a triplet's single point, 3 runs (144 atoms): 692 to 895 s each on 16 vCPUs (AMD EPYC, Intel Xeon).", "r²SCAN relaxation of the perfect cell in VASP, with core levels and Bader charges (144 atoms): 341 s on 16 vCPUs (AMD EPYC).", "r²SCAN single point in VASP, and its Bader charges in critic2, 4 runs (144 atoms): 252 to 429 s each on 16 vCPUs (AMD EPYC, Intel Xeon).", "r²SCAN single points without a core hole and with each, in VASP, from a semilocal warm-up, 4 runs (144 atoms): 668 to 2,077 s each on 16 vCPUs (AMD EPYC).", "HSE06 single point without a core hole, in VASP, from a semilocal warm-up, 4 runs (144 atoms): 1,096 to 2,251 s each on 16 vCPUs (AMD EPYC, Intel Xeon).", "HSE06 single point with a core hole, in VASP, from a semilocal warm-up, 7 runs (144 atoms): 1,254 to 2,623 s each on 16 vCPUs (AMD EPYC, Intel Xeon).", "PBEsol single points without a core hole and with each, in VASP, from a semilocal warm-up, 4 runs (144 atoms): 313 to 1,456 s each on 16 vCPUs (AMD EPYC).", "PBEsol single point without a core hole, in VASP, from a semilocal warm-up (144 atoms): 222 s on 16 vCPUs (AMD EPYC)."]}